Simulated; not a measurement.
{"formula": "Y11Fe4In9", "space_group": "Cmmm", "property": "relaxed structure and formation energy", "method": {"name": "r²SCAN", "program": "dft", "known_error": "On magnetic metals in our tests, it missed measured formation enthalpies by 0.08 eV per atom and volumes by 2% on average. Its competing phases and elements may have used any of our builds. Put on one zero, their energies agreed within 0.13 meV per atom in nine of ten, but about one magnetic run in fifty ended in another state."}, "notes": ["A learned potential took the relaxation's first steps, and DFT finished it. No distortion of lower symmetry was looked for, except any that an order of spins or orbitals brings, so the crystal may be unstable against one.", "The hull is built from a list of measured and predicted phases of these elements, in the same method. Most of those were relaxed by a learned potential and then loosely by DFT, which in a few left the potential's cell as it was.", "In our tests the cohesive energies of 22 transition metals missed by 0.4 eV per atom on average, and a compound carries its elements' errors in proportion.", "The states at the Fermi level are averaged over about 0.1 eV.", "A label such as Y1 counts that element's sites, in the structure's order.", "The formation energy is relative to hcp Y (ferromagnetic in r²SCAN, unlike the real metal; the moments lower that metal by about 40 meV per Y atom), ferromagnetic bcc Fe and tetragonal In.", "Our list of phases has no other structure of this formula, so none was compared.", "r²SCAN puts the magnetic metals Cr, Fe and Co too low in energy beside many of their compounds, so one that has been made can seem unstable, most of all where that element is among its competing phases. In our tests, the formation energies of CoSb, Co₂P, Zr₂Co, HfCo₂, FeGe, FeSi and Cr₃Si lay about 0.1 to 0.2 eV per atom above measured ones, but those of Pt's alloys with Cr or Fe (CrPt₃, FePt, FePt₃ and Fe₃Pt) lay about as far below.", "r²SCAN can give a metal moments that are too large, or that the real one lacks, and can choose the wrong order."], "values": {"formation_energy_eV_per_atom": -0.407, "energy_above_hull_meV_per_atom": 98, "cohesive_energy_eV_per_atom": 3.97, "band_gap_eV": 0.0, "states_at_fermi_level_per_eV_per_atom": 0.49, "unenhanced_sommerfeld_coefficient_mJ_per_K2_per_mol_of_atoms": 1.17, "density_g_per_cm3": 6.4, "volume_Å3_per_atom": 24.16, "magnetic_order": "antiferromagnetic", "kind_of_order_is_decided_in_this_method": true, "net_moment_μB_per_formula_unit": 0.0, "dimensions_of_bonding": 3, "is_polar": false, "nearest_neighbours_Å": {"Y–Fe": 2.85, "Fe–In": 2.98, "Y–In": 3.14}, "neighbours": {"Y1": "8 In at 3.23 Å and 4 Y (2 at 3.53 and 2 at 3.75 Å) [cuboctahedron]", "Y2 and Y4": "4 Fe at 2.90 Å and 6 In at 3.32 to 3.36 Å", "Y3": "8 In (4 at 3.25 and 4 at 3.46 Å) and 5 Y (1 at 3.53, 2 at 3.56 and 2 at 3.75 Å)", "Y5": "2 Fe at 2.85 Å (82° apart), 6 In (2 at 3.14, 2 at 3.17 and 2 at 3.46 Å) and 2 Y at 3.53 and 3.56 Å", "Fe": "6 Y (2 at 2.85 and 4 at 2.90 Å) and 3 In (1 at 2.98, 1 at 3.00 and 1 at 3.02 Å)", "In1": "4 Fe at 2.98 Å and 8 Y (4 at 3.35 and 4 at 3.36 Å)", "In2 and In3": "1 Fe at 3.00 to 3.02 Å, 1 In at 3.04 to 3.09 Å and 8 Y at 3.14 to 3.46 Å"}, "shortest_distances_of_other_pairs_Å": {"Fe–Fe": 3.75}, "lowest_mixture_of_other_formulas": [{"formula": "YIn", "space_group": "Cmcm", "share_of_atoms": 0.417, "formation_energy_eV_per_atom": -0.621, "structure_is_by_analogy": true}, {"formula": "Y3In2", "space_group": "I4/mcm", "share_of_atoms": 0.417, "formation_energy_eV_per_atom": -0.592, "structure_is_by_analogy": true}, {"formula": "Fe", "share_of_atoms": 0.167}], "energy_above_that_mixture_meV_per_atom": 98}, "structure": {"cell": {"a": 14.365, "b": 21.555, "c": 3.746}, "sites": [["Y", "2a", 0, 0, 0], ["Y", "4g", 0.3057, 0, 0], ["Y", "4i", 0, 0.1637, 0], ["Y", "4i", 0, 0.3709, 0], ["Y", "8p", 0.2475, 0.1682, 0], ["Fe", "8q", 0.1466, 0.4024, 0.5], ["In", "2c", 0.5, 0, 0.5], ["In", "8q", 0.1058, 0.2649, 0.5], ["In", "8q", 0.1479, 0.0716, 0.5]], "relaxed_in": "r²SCAN", "before_relaxation": {"source": "a guess, made by putting other elements into another crystal's structure, and relaxing or resizing it with learned potentials", "space_group": "Cmmm", "cell": {"a": 14.481, "b": 21.581, "c": 3.716}, "sites": [["Y", "2a", 0, 0, 0], ["Y", "4g", 0.304, 0, 0], ["Y", "4i", 0, 0.1633, 0], ["Y", "4i", 0, 0.3704, 0], ["Y", "8p", 0.248, 0.1689, 0], ["Fe", "8q", 0.1443, 0.4044, 0.5], ["In", "2c", 0.5, 0, 0.5], ["In", "8q", 0.1058, 0.2642, 0.5], ["In", "8q", 0.1459, 0.0722, 0.5]]}}, "notes_on_the_results": {"notes": ["The YIn in the mixture lies 17 meV per atom below a measured form, which is in space group Pm-3m (COD 1539397).", "The relaxed crystal is itself among the listed phases, one built by analogy with a form of Y₁₁Ni₄In₉."]}, "run_times": {"relaxation_and_ground_state": ["The learned potential PET-OMat, first guess at the structure, which DFT may not use (24 atoms): 12 s on 4 vCPUs (AMD EPYC).", "r²SCAN single point (24 atoms, 24 k-points, spin-polarised): 72 s on 4 vCPUs (Intel Xeon).", "r²SCAN single point, 27 runs: from 9 s (24 atoms, 99 k-points, light settings) to 2.7 min (48 atoms, 48 k-points, spin-polarised, light settings) on 16 vCPUs (Intel Xeon), summing to 34 min.", "r²SCAN relaxation (24 atoms, 90 k-points, spin-polarised, 5 steps): 88 s on 16 vCPUs (Intel Xeon).", "r²SCAN single point with band energies (48 atoms, 84 k-points, bands at 80 k-points, spin-polarised): 5.1 min on 16 vCPUs (Intel Xeon).", "Together these used 11 vCPU-hours."]}}